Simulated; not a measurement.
{"formula": "TlCdPS4", "space_group": "P2_1/m", "property": "spin–orbit splittings at the band edges", "method": {"name": "r²SCAN with spin–orbit coupling", "program": "dft", "known_error": "In our tests on 11 semiconductors with no atom heavier than tellurium, r²SCAN's split-off energies were typically 5% under the measured ones (in Carrier and Wei, arXiv:cond-mat/0403409), while its gaps are usually too narrow, and its spin splittings have had only one test against measurement (Sakano et al., arXiv:1205.3005)."}, "notes": ["The bands, and so the gap, were made self-consistent with spin–orbit coupling, with no atom moved.", "The crystal has an inversion, which with time reversal keeps every level twofold, so no band's spins are split.", "Coordinates of k are in the reciprocal axes of the conventional cell.", "The remaining notes are on the crystal's structure and ground state.", "The gap in r²SCAN+rVV10 is typically 20 to 30% too narrow, by our tests."], "caution": "The crystal's structure or ground state is in some doubt; see the notes after the results.", "values": {"r²SCAN_gap_without_the_coupling_eV": 1.76, "r²SCAN_gap_with_the_coupling_eV": 1.69, "valence_top_at": "near k = (0, 0.17, 0.5)", "conduction_bottom_at": "zone-boundary point k = (0, 0, 0.5)", "valence_spin_splitting_meV": 0, "valence_spin_splitting_coefficient_α_eV_Å": 0, "conduction_spin_splitting_meV": 0, "conduction_spin_splitting_coefficient_α_eV_Å": 0}, "structure": {"cell": {"a": 6.204, "b": 6.642, "c": 8.318, "beta": 107.43}, "sites": [["Tl", "2e", 0.2476, 0.25, 0.0667], ["Cd", "2e", 0.2342, 0.25, 0.5492], ["P", "2e", 0.7898, 0.25, 0.6777], ["S", "2e", 0.5823, 0.25, 0.4357], ["S", "2e", 0.6073, 0.25, 0.8427], ["S", "4f", 0.0077, 0.007, 0.7152]], "relaxed_in": "r²SCAN+rVV10", "starting_structure": "a calculated one from the Alexandria database"}, "ground_state": {"method": "r²SCAN+rVV10", "program": "dft", "energy_above_hull_meV_per_atom": 17, "magnetic_order": "none"}, "notes_on_the_results": {"notes": ["Without the coupling, neither edge is a threefold level that lies clear of the other bands, so no split-off energy is given.", "The remaining notes are on the crystal's structure and ground state.", "The crystal's relaxation moved far from the starting structure."]}, "run_times": {"this_property": ["r²SCAN single point, 2 runs (14 atoms): 6 s (30 k-points) and 31 s (120 k-points) on 4 vCPUs (Intel Xeon).", "r²SCAN single point with band energies (14 atoms, 30 k-points, bands at 75 k-points): 31 s on 16 vCPUs (Intel Xeon).", "r²SCAN single point with band energies (14 atoms, 30 k-points, bands at 14 k-points): 17 s on 4 vCPUs (Intel Xeon).", "r²SCAN+SOC single point with band energies (14 atoms, 30 k-points, with a search for the band edges over many further k-points): 16 s on 16 vCPUs (Intel Xeon).", "Together these used 16 vCPU-minutes."]}}